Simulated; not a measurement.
{"formula": "K2Ni2US4", "space_group": "C2/m", "property": "band gap", "method": {"name": "HSE06, without phonons or spin–orbit coupling", "program": "dft", "known_error": "We have no test on such magnets, and in our tests on four magnetic dioxides of actinides HSE06 missed the measured gap by 0.3 eV on average."}, "notes": ["The least direct gap is taken within one spin.", "HSE06's band edges were sought on its k-mesh, at points where the ground state's bands lie at or near their edges, and where its own levels pointed to a narrower gap. So a place that symmetry doesn't fix is usually taken from those bands, and is only rough.", "HSE06 can open a false gap in a magnetic chalcogenide, pnictide or intermetallic compound of V, Cr, Fe, Co or Ni that is really a metal, or make a real gap far too wide: in one of our tests three times the measured one.", "HSE06 with spin–orbit coupling isn't set up here for magnets.", "Spin–orbit coupling, which is left out, splits a partly filled f shell, and may change this gap markedly.", "Coordinates of k are in the reciprocal axes of the conventional cell.", "The remaining notes are on the crystal's structure and ground state.", "A partly filled 5f shell has several states in r²SCAN, and a calculation can end in one that is up to 0.1 eV per atom above the lowest, with another gap and another ranking of the magnetic orders. In our tests, r²SCAN's volumes for metals with moments on uranium ran from 4% too small to 7% too large.", "DFT can miss strong correlation in the 5f bands of uranium, so the real states at the Fermi level may be quite different.", "r²SCAN can give a metal moments that are too large, or that the real one lacks, and can choose the wrong order."], "caution": "The crystal's structure or ground state is in some doubt; see the notes after the results.", "structure": {"cell": {"a": 13.983, "b": 3.83, "c": 7.601, "beta": 109.59}, "sites": [["K", "4i", 0.1359, 0, 0.5603], ["Ni", "4i", 0.3174, 0, 0.0105], ["U", "2a", 0, 0, 0], ["S", "4i", 0.2015, 0, 0.1656], ["S", "4i", 0.4758, 0, 0.2328]], "relaxed_in": "r²SCAN", "starting_structure": "a calculated one from the Alexandria database"}, "values": {"band_gap_eV": 1.75, "gap_type": "indirect", "valence_top_at": "near k = (0.45, 0, 0.32)", "conduction_bottom_at": "Γ", "least_direct_gap_eV": 1.79, "least_direct_gap_at": "Γ", "band_gap_with_spin_orbit_eV": null}, "ground_state": {"method": "r²SCAN", "program": "dft", "energy_above_hull_meV_per_atom": 38, "band_gap_eV": 0.0, "band_gap_with_spin_orbit_eV": 0.0, "magnetic_order": "ferrimagnetic", "kind_of_order_is_decided_in_this_method": false}, "notes_on_the_results": {"notes": ["Both edges belong to the spin of the negative moments.", "The structure was relaxed as a metal's, since r²SCAN leaves it no gap.", "The remaining notes are on the crystal's structure and ground state.", "The ground state's moments on uranium are the spins alone, without the orbital moments that spin–orbit coupling brings. The real moments on uranium, and their order, may be quite different, and in many such metals they vanish."]}, "run_times": {"this_property": ["HSE06 single point with band energies, 2 runs (9 atoms, 80 k-points, bands at 12 k-points, spin-polarised): 33 to 63 min each on 16 vCPUs (Intel Xeon).", "PBEsol+U single point, 2 runs (9 atoms, 16 k-points, spin-polarised): 10 to 19 s each on 4 vCPUs (Intel Xeon).", "PBEsol+U search for the lowest filling of the orbitals (9 atoms, 16 k-points, spin-polarised, light settings): 81 s on 4 vCPUs (Intel Xeon).", "Together these used 26 vCPU-hours."]}}